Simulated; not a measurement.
{"formula": "Mg4TeSe2S", "space_group": "P-4m2", "property": "point defect", "of": {"defect": "F on Se's site"}, "method": {"name": "HSE06 supercell at one k-point, with the atoms held where r²SCAN+rVV10 left them after a search in PBEsol, and corrected for its size", "program": "VASP 6.6.1, with our DFT code for the band gap and the permittivities, and pydefect 0.10.1 for the correction"}, "notes": ["Charges from +1 to −3 were calculated, in a supercell of 48 atoms whose images lie 9.5 Å apart. There, at one mean-value k-point, away from Γ, VASP relaxed 21 defect structures with PBEsol, and then, with r²SCAN+rVV10, the best at each charge that the defect held. A relaxation stops, often at its first step in the second functional, once it is predicted to gain under 4 meV more in the first or 8 meV in the second, and that gain is counted. One that runs out of steps may have up to 50 meV left. The size correction (after Kumagai and Oba) uses a static permittivity of 6.8 to 6.9 by axis.", "The remaining notes are on the crystal's structure and ground state.", "The gap in r²SCAN+rVV10 is typically 20 to 30% too narrow, by our tests."], "caution": "Some of these results are doubtful; see the notes after them.", "values": {"host_band_gap_eV": 2.86, "stable_charges": null, "transition_levels": [{"charges": "+1/-1", "above_valence_band_eV": null, "below_conduction_band_eV": null}]}, "structure": {"cell": {"a": 4.259, "c": 11.794}, "sites": [["Mg", "2g", 0, 0.5, 0.1467], ["Mg", "2g", 0, 0.5, 0.6077], ["Te", "1a", 0, 0, 0], ["Se", "2f", 0.5, 0.5, 0.2702], ["S", "1d", 0, 0, 0.5]], "relaxed_in": "r²SCAN+rVV10", "starting_structure": "a calculated one, made by putting other elements into a structure from the Materials Project or the Crystallography Open Database and relaxing it with the learned potential PET-OMat"}, "ground_state": {"method": "r²SCAN+rVV10", "program": "our DFT code", "energy_above_hull_meV_per_atom": 48, "magnetic_order": "none"}, "notes_on_the_results": {"notes": ["VASP then ran HSE06 on two of the defect's structures and on the perfect cell, with the atoms held. Those are the states that were stable in r²SCAN or might become so, and the hybrid hasn't tested any other charge. The valence-band top is the perfect cell's highest level, moved by r²SCAN's step from its k-point to the true top, and the gap of 2.9 eV is HSE06's by our DFT code. These values leave out spin–orbit coupling, which narrows the ground state's gap by 0.05 eV.", "As the Fermi level rises through the gap, the defect's charge seems to go from +1 to −1. (+1/−1) isn't settled: at a charge of 0, the search for a trapped electron found only one that has at most a quarter of its orbital on any one atom, and whose depth this method can't give. Whatever that state's energy, the charges +1 and −1 cross 2.14 eV above the valence-band top and 0.72 eV below the conduction-band bottom, so the donor level is at least that deep. The charge of −1 may not be stable at all, since the state at a charge of 0 may lie lower.", "Counting from the valence-band top, the study from r²SCAN+rVV10's energies, in the same gap, has (+1/−1) unsettled at 2.02 eV.", "At a charge of +1, it has 2 Mg at 1.90 Å, where Se had 4 Mg at 2.58 Å (of which 2 Mg are now 4.87 Å away), and lies 1.1 Å off the site, and 2 Mg atoms have moved 1.6 Å away from the defect's site. At a charge of −1, it has 4 Mg at 2.02 to 2.42 Å, where Se had 4 Mg at 2.58 Å (of which 2 Mg are now 4.04 Å away), and lies 2.3 Å off the site.", "At a charge of −1 it has moved so far that it is really an interstitial beside a vacancy. Only the nearest neighbours are listed, so longer bonds may be left out.", "HSE06 often makes so wide a gap too narrow, by a few tenths of an eV or, in the widest, by over 2 eV, so levels may lie further from one edge or both than is given, and one just inside the true gap may be missed."], "on_the_method": {"known_error": "Twenty donors' levels were 0.13 eV from measured ones on average, but the eight deeper than 0.1 eV were 0.3 off and the worst 1.2."}}, "run_times": {"this_property": ["Our DFT code, r²SCAN single point, 2 runs (8 atoms): 8 s (50 k-points) and 14 s (196 k-points) on 4 vCPUs (AMD EPYC).", "Our DFT code, r²SCAN single point with band energies, 2 runs (8 atoms, 50 k-points): 8 s (bands at 11 k-points) and 14 s (bands at 41 k-points) on 4 vCPUs (AMD EPYC).", "Our DFT code, HSE06 single point with band energies (8 atoms, 50 k-points, bands at 3 k-points): 52 s on 16 vCPUs (AMD EPYC).", "Our DFT code, r²SCAN single point with band energies (8 atoms, 147 k-points, bands at 4 k-points): 11 s on 4 vCPUs (AMD EPYC).", "Our DFT code, r²SCAN DFPT Γ-point phonons, permittivity and Born charges with their ground state (8 atoms, 100 k-points, further k-points of its own for the field's response): 35 s on 16 vCPUs (AMD EPYC).", "pydefect, finite-size charge corrections, 26 runs: 2 to 6 s each on 4 vCPUs, summing to 74 s.", "Its runs, timed or not, include those on the perfect crystal, and the semilocal search for the defect's structures."]}}